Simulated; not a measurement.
{"material": "amorphous SiO₂/largely crystalline HfO₂ with an oxide layer of 50% Ag and 50% Lu, at 10.9×10¹⁴ cations/cm²", "family": "thinner and thicker dipole layers between amorphous silica and largely crystalline hafnia", "design": {"dopant": "Lu", "codopant": "Ag", "share": 50, "cations": 12}, "added_cations_1e14_per_cm2": {"Ag": 5.44, "Lu": 5.44}, "method": "Learned potentials made this structure. NEP89 quenched the two films, and PET-MAD relaxed them, and then, with every mass set to 25 u, melted the middle of the stack at 5000 K, held it at 3200 K for 4.5 ps, cooled it to 1400 K in 9 ps and then to 100 K, and relaxed it. r²SCAN at 500 eV (PAW, Γ point, dipole correction) then relaxed it for up to 12 steps, towards 0.12 eV/Å. Atoms tagged 0 stayed where the potentials put them, and those tagged 2 moved as one body. The undoped stacks' and crystalline oxides' values were calculated beforehand in the DFT code, with the same PAW files. A threshold shift is the vacuum step of a blank, which is the same stack with a layer of HfO₂, less this stack's. The blank's layer has as many cations as this one. What HSE06 adds to the blank is taken from a blank with eight. No cell was tested for whether bonds still join the silica to the hafnia.", "check_against_measurements": "At this dose the method failed its check. With La, Al and Y, mean shifts from the blank were 0.37 V off, where predicting no shift gives 0.29, though the three came out in the measured order. From the stack with no layer, which wasn't the check's zero, they were 0.20 V off. The measured values were interpolated or scaled from other doses, and the other elements and quantities are unchecked at this one. No measured shift was compared for Ag. No measured shift was compared for Lu.", "limits": "There is no silicon channel, gate metal or fixed charge, and the layer was put at the interface by hand. The potentials have no explicit long-range electrostatics. PET-MAD's energies favour large dipoles more than r²SCAN's do, so it probably exaggerates differences between layers. The slab's free faces can set its gap. The melt's height is fixed by an assumed volume for each oxide, which the added thickness mostly repeats.", "note": "This is one small glass. Its step scatters from glass to glass by 0.6 to 1.2 V, depending on the layer, so only the mean of many is a prediction. A state's shares are as the DFT code divides it among the atoms, and another division would give other shares.", "zero_of_the_shifts": "The blank only adds HfO₂ to HfO₂, which should shift nothing, yet its vacuum step lies 0.41 ± 0.05 V from that of the stack with no layer, for an unknown cause. So the zero of these shifts is unsure by about that much, and those from the blank were mostly more negative than the measured ones.", "threshold_shift_of_all_cells_V": {"mean": -1.001, "standard_error": 0.092, "cells": 122, "mean_from_the_stack_with_no_layer": -0.573}, "left_out_of_the_mean_because": "the gap was under 0.2 eV", "r2SCAN": {"vacuum_step_hafnia_less_silica_eV": 2.002, "slab_gap_eV": 0.055, "highest_filled_state_shares": {"Si": 0.0, "O": 0.95, "Hf": 0.05, "Ag": 0.0, "Lu": 0.0}, "lowest_empty_state_shares": {"Si": 0.04, "O": 0.38, "Hf": 0.0, "Ag": 0.57, "Lu": 0.01}, "threshold_shift_V": -3.937, "largest_force_left_eV_per_angstrom": 0.123, "dopants": {"Ag": {"effective_coordination_number": 2.51, "oxygen_bond_angstrom": 2.262, "share_of_its_oxygens_on_Si": 0.71, "share_of_its_oxygens_on_Hf": 0.29}, "Lu": {"effective_coordination_number": 5.04, "oxygen_bond_angstrom": 2.194, "share_of_its_oxygens_on_Si": 0.62, "share_of_its_oxygens_on_Hf": 0.5}}, "Si_O_Si_bridges": 38, "oxygens_on_one_Si": 20, "O_O_bonds": 0}, "structure_from_the_learned_potentials": {"cell_angstrom": [10.5, 10.5, 30.0], "elements": "Si O Si Si Si O O Si O O Si O O O O O Si O Si O O O O Si O Si Si O O O O Si O O O Si Si Si O O O Si Si Si Si O Si O O O O O O Si O O Si O O O O O O O O O Si O O Si O O Hf Hf O O O O Hf O Hf O O O O O O O Hf O O O O Hf Hf O O O Hf Hf O O Hf Hf O O O Hf O O O O O O O Hf Hf O Hf O O O O O O O O Hf O Hf O Hf Hf O O Hf O Hf O Hf O Hf Hf O Ag Ag Ag O Ag Lu Lu O O O Ag Ag O O O Lu O Lu O O Lu Lu O O", "tags": "000101000001100001110101011000110100001110110110101011000011010011101011212221211122111211212222122122212211221122212211112211121211211221221111111111111111111111111111", "positions_angstrom": [[4.517, 4.554, 6.248], [3.075, 4.313, 6.941], [4.161, 9.939, 6.265], [8.956, 6.312, 12.377], [8.043, 7.101, 6.33], [4.147, 0.875, 10.294], [4.951, 3.144, 5.591], [3.866, 0.668, 8.746], [1.1, 3.578, 8.608], [8.564, 9.489, 8.696], [5.426, 1.963, 6.608], [1.811, 5.649, 12.996], [2.066, 3.897, 14.913], [9.339, 2.092, 8.336], [1.422, 2.11, 6.5], [8.844, 5.83, 5.734], [1.598, 0.598, 7.081], [8.347, 7.387, 13.362], [2.543, 9.194, 13.858], [10.396, 6.913, 11.595], [9.036, 8.365, 6.392], [5.771, 4.194, 11.591], [6.899, 2.22, 7.174], [7.414, 1.918, 13.784], [2.257, 0.732, 8.559], [6.2, 5.699, 11.182], [1.436, 7.028, 12.277], [7.51, 6.721, 7.828], [4.508, 1.939, 7.962], [8.569, 0.456, 6.439], [2.717, 7.357, 11.277], [9.563, 8.641, 16.329], [5.689, 4.797, 7.354], [4.951, 8.976, 10.933], [2.621, 10.382, 6.045], [6.006, 6.187, 8.127], [9.541, 4.578, 6.449], [8.461, 1.982, 6.955], [5.3, 6.674, 12.101], [5.727, 6.034, 9.678], [9.301, 9.755, 15.136], [9.264, 9.726, 7.229], [5.002, 3.583, 12.909], [4.221, 7.833, 11.785], [1.624, 3.633, 7.055], [2.56, 9.37, 15.434], [2.725, 5.204, 14.301], [5.227, 0.574, 5.793], [7.798, 5.985, 11.243], [0.638, 4.596, 6.19], [9.669, 3.531, 10.53], [5.017, 7.252, 7.406], [0.031, 7.327, 16.274], [7.293, 9.375, 20.14], [9.304, 4.631, 8.083], [4.519, 5.859, 5.257], [5.155, 7.275, 5.779], [0.322, 10.137, 7.274], [9.475, 4.843, 12.857], [4.012, 2.363, 12.639], [6.736, 7.377, 5.396], [1.327, 8.266, 13.308], [4.384, 8.617, 5.358], [4.37, 9.854, 7.904], [7.973, 8.097, 16.414], [0.702, 2.718, 12.451], [9.783, 3.387, 12.177], [8.979, 3.137, 5.933], [6.242, 3.08, 13.864], [10.008, 3.449, 8.968], [2.573, 0.122, 13.084], [8.599, 2.395, 12.728], [3.78, 2.87, 23.223], [2.2, 6.916, 20.553], [9.023, 1.46, 22.738], [3.782, 1.498, 24.698], [2.032, 3.988, 22.921], [10.212, 9.67, 17.432], [0.281, 2.874, 23.218], [7.386, 8.194, 21.139], [0.053, 8.957, 19.45], [9.748, 4.89, 19.727], [5.528, 1.46, 22.737], [3.777, 6.758, 24.668], [1.842, 2.119, 18.987], [0.472, 7.886, 21.066], [9.064, 7.503, 18.765], [2.035, 9.245, 22.909], [7.822, 4.102, 19.428], [5.698, 9.985, 15.142], [7.28, 4.319, 24.742], [3.851, 4.155, 17.408], [3.776, 4.316, 24.743], [0.283, 8.128, 23.189], [5.528, 5.466, 24.307], [9.028, 3.985, 22.927], [4.912, 0.72, 18.239], [3.786, 9.554, 24.727], [9.033, 0.204, 24.315], [2.168, 0.936, 20.626], [5.528, 3.986, 22.931], [0.282, 4.318, 24.736], [7.283, 8.125, 23.194], [5.385, 1.769, 20.407], [0.279, 6.758, 24.661], [5.526, 6.713, 22.715], [4.074, 0.177, 20.644], [7.143, 7.042, 18.131], [5.537, 9.243, 22.912], [2.032, 6.718, 22.711], [1.107, 7.159, 18.695], [6.858, 0.563, 12.961], [7.277, 1.5, 24.699], [0.284, 9.556, 24.727], [0.282, 1.499, 24.688], [8.994, 1.276, 20.602], [3.784, 8.126, 23.191], [7.277, 6.758, 24.67], [4.334, 0.012, 16.402], [2.582, 4.976, 20.157], [3.41, 1.594, 15.656], [3.982, 8.846, 17.384], [9.024, 6.715, 22.712], [7.287, 9.555, 24.733], [3.693, 2.601, 21.049], [5.868, 3.303, 19.027], [0.246, 0.173, 20.643], [2.031, 5.466, 24.3], [8.203, 5.211, 17.595], [7.277, 2.872, 23.224], [0.186, 2.632, 21.085], [4.164, 9.109, 19.362], [9.03, 5.466, 24.302], [3.729, 8.057, 21.084], [6.577, 5.714, 19.625], [5.535, 0.204, 24.316], [2.036, 1.462, 22.736], [10.073, 5.954, 17.886], [9.032, 9.243, 22.91], [2.035, 0.204, 24.313], [5.554, 6.235, 17.286], [1.011, 3.838, 19.727], [4.629, 5.193, 18.815], [8.854, 2.239, 18.738], [6.19, 2.365, 16.948], [6.559, 9.134, 9.503], [8.15, 0.365, 11.025], [2.934, 6.4, 15.308], [2.203, 2.246, 10.778], [9.443, 1.137, 16.719], [1.858, 1.918, 14.12], [4.229, 4.768, 13.701], [2.123, 9.61, 19.346], [0.601, 1.809, 15.825], [5.578, 4.831, 15.657], [9.537, 8.333, 10.167], [6.281, 8.795, 18.957], [8.711, 9.945, 19.539], [3.973, 8.584, 13.23], [2.257, 2.92, 16.942], [0.867, 4.403, 17.747], [7.431, 9.018, 14.486], [6.898, 0.371, 20.665], [7.45, 2.829, 21.022], [4.633, 0.29, 12.27], [2.4, 7.583, 16.913], [3.617, 6.972, 18.912], [7.851, 1.728, 15.325]]}, "structure_after_r2SCAN": {"cell_angstrom": [10.5, 10.5, 30.0], "elements": "Si O Si Si Si O O Si O O Si O O O O O Si O Si O O O O Si O Si Si O O O O Si O O O Si Si Si O O O Si Si Si Si O Si O O O O O O Si O O Si O O O O O O O O O Si O O Si O O Hf Hf O O O O Hf O Hf O O O O O O O Hf O O O O Hf Hf O O O Hf Hf O O Hf Hf O O O Hf O O O O O O O Hf Hf O Hf O O O O O O O O Hf O Hf O Hf Hf O O Hf O Hf O Hf O Hf Hf O Ag Ag Ag O Ag Lu Lu O O O Ag Ag O O O Lu O Lu O O Lu Lu O O", "tags": "000101000001100001110101011000110100001110110110101011000011010011101011212221211122111211212222122122212211221122212211112211121211211221221111111111111111111111111111", "positions_angstrom": [[4.517, 4.554, 6.248], [3.075, 4.313, 6.941], [4.161, 9.939, 6.265], [9.148, 6.313, 12.194], [8.043, 7.101, 6.33], [4.225, 0.758, 10.274], [4.951, 3.144, 5.591], [3.866, 0.668, 8.746], [1.1, 3.578, 8.608], [8.564, 9.489, 8.696], [5.426, 1.963, 6.608], [2.048, 5.502, 12.793], [2.267, 3.744, 14.725], [9.339, 2.092, 8.336], [1.422, 2.11, 6.5], [8.844, 5.83, 5.734], [1.598, 0.598, 7.081], [8.589, 7.507, 13.067], [2.548, 9.052, 13.678], [10.593, 6.74, 11.342], [9.036, 8.365, 6.392], [6.093, 4.108, 11.561], [6.899, 2.22, 7.174], [7.699, 1.784, 13.679], [2.257, 0.732, 8.559], [6.378, 5.636, 11.139], [1.62, 6.858, 12.067], [7.51, 6.721, 7.828], [4.508, 1.939, 7.962], [8.569, 0.456, 6.439], [2.892, 7.198, 11.058], [9.978, 8.588, 16.038], [5.689, 4.797, 7.354], [5.084, 8.874, 10.914], [2.621, 10.382, 6.045], [6.006, 6.187, 8.127], [9.541, 4.578, 6.449], [8.461, 1.982, 6.955], [5.469, 6.584, 12.069], [5.776, 5.969, 9.667], [9.836, 9.613, 14.766], [9.264, 9.726, 7.229], [5.317, 3.448, 12.862], [4.343, 7.688, 11.695], [1.624, 3.633, 7.055], [2.616, 9.194, 15.258], [2.952, 5.04, 14.118], [5.227, 0.574, 5.793], [7.967, 5.977, 11.084], [0.638, 4.596, 6.19], [9.695, 3.504, 10.524], [5.017, 7.252, 7.406], [0.355, 7.219, 16.061], [7.727, 9.451, 19.907], [9.304, 4.631, 8.083], [4.519, 5.859, 5.257], [5.155, 7.275, 5.779], [0.322, 10.137, 7.274], [9.616, 4.882, 12.8], [4.434, 2.184, 12.521], [6.736, 7.377, 5.396], [1.38, 8.115, 13.051], [4.384, 8.617, 5.358], [4.37, 9.854, 7.904], [8.323, 8.202, 16.168], [0.937, 2.799, 12.338], [9.99, 3.424, 12.159], [8.979, 3.137, 5.933], [6.559, 2.971, 13.853], [10.008, 3.449, 8.968], [2.641, 0.01, 12.967], [8.952, 2.392, 12.841], [4.251, 2.972, 23.056], [2.68, 7.035, 20.399], [9.494, 1.562, 22.571], [4.253, 1.6, 24.53], [2.504, 4.09, 22.754], [10.59, 9.6, 17.173], [0.752, 2.976, 23.051], [7.858, 8.313, 20.946], [0.478, 8.984, 19.238], [10.153, 4.895, 19.559], [5.999, 1.562, 22.57], [4.249, 6.86, 24.501], [2.293, 2.197, 18.861], [0.946, 8.004, 20.884], [9.429, 7.52, 18.555], [2.506, 9.347, 22.742], [8.228, 4.146, 19.263], [5.751, 9.971, 14.414], [7.751, 4.421, 24.574], [4.24, 4.107, 17.248], [4.248, 4.418, 24.576], [0.754, 8.23, 23.022], [5.999, 5.568, 24.14], [9.5, 4.087, 22.759], [5.157, 0.481, 17.614], [4.257, 9.656, 24.56], [9.504, 0.306, 24.148], [2.646, 1.007, 20.461], [5.999, 4.088, 22.764], [0.753, 4.42, 24.569], [7.754, 8.227, 23.026], [5.879, 1.912, 20.492], [0.75, 6.86, 24.494], [5.997, 6.815, 22.548], [4.586, 0.345, 20.202], [7.519, 7.07, 17.93], [6.008, 9.345, 22.745], [2.503, 6.82, 22.544], [1.494, 7.162, 18.542], [7.222, 0.569, 12.639], [7.748, 1.602, 24.532], [0.755, 9.658, 24.56], [0.753, 1.601, 24.521], [9.469, 1.325, 20.461], [4.255, 8.228, 23.024], [7.748, 6.86, 24.503], [4.487, -0.179, 15.914], [3.052, 5.067, 20.004], [3.459, 1.44, 15.405], [4.408, 8.667, 16.981], [9.495, 6.817, 22.545], [7.758, 9.657, 24.565], [4.099, 2.682, 20.925], [6.259, 3.302, 18.95], [0.71, 0.236, 20.394], [2.503, 5.568, 24.133], [8.595, 5.22, 17.417], [7.748, 2.974, 23.057], [0.648, 2.69, 20.909], [4.561, 9.184, 18.975], [9.501, 5.568, 24.135], [4.165, 8.253, 20.849], [6.956, 5.754, 19.424], [6.006, 0.306, 24.149], [2.507, 1.564, 22.569], [10.455, 5.951, 17.741], [9.504, 9.345, 22.743], [2.507, 0.306, 24.146], [5.963, 6.177, 17.066], [1.48, 3.929, 19.595], [5.021, 5.198, 18.641], [9.211, 2.282, 18.59], [6.502, 2.119, 16.998], [6.58, 9.086, 9.481], [8.279, 0.43, 10.708], [3.135, 6.255, 15.094], [2.569, 2.244, 10.96], [9.63, 1.029, 16.762], [1.793, 1.747, 14.108], [4.468, 4.6, 13.587], [2.546, 9.634, 19.042], [0.711, 1.854, 15.883], [6.07, 4.542, 15.651], [9.661, 8.257, 10.059], [6.718, 8.857, 18.728], [9.149, 10.034, 19.276], [3.958, 8.382, 13.109], [2.608, 2.884, 16.809], [1.331, 4.461, 17.61], [7.819, 9.157, 14.262], [7.346, 0.456, 20.42], [7.921, 2.911, 20.89], [4.858, 0.101, 12.375], [2.764, 7.424, 16.742], [4.06, 7.01, 18.722], [8.056, 1.231, 15.152]]}, "run_times": ["melt and quench of 2 cells with the learned potential PET-MAD, 64 runs (168 atoms): 2,308 to 5,326 s each on 4 vCPUs (AMD EPYC, Intel Xeon).", "r²SCAN relaxation, 125 runs (168 atoms): 147 to 1,434 s each on 16 vCPUs (AMD EPYC, Intel Xeon).", "HSE06 single point, 4 runs (168 atoms): 546 to 1,213 s each on 16 vCPUs (AMD EPYC, Intel Xeon)."]}